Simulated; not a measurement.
{"formula": "NaGaCr2O8", "space_group": "C2/m", "property": "surface energy and band edges", "of": {"face": "(0 0 1)", "termination": "half a plane of Na, with O at 0.45 Å beneath it as cut"}, "method": {"name": "r²SCAN on a slab, with HSE06 for the band edges that are marked so", "program": "dft", "known_error": "In our tests on ten faces, ionisation energies were on average 0.4 eV off in HSE06 and 0.8 in r²SCAN, and up to 1.1 and 1.7 too low (MgO), and seven faces' affinities 0.3 and 0.4 eV off on average, and up to 0.9 and 1.2; the surface energy is untested."}, "notes": ["The cut leaves half of one plane on each side, and a face that ends in a whole plane can have very different values.", "The cut breaks 13.0 Na–O (2.42 to 2.43 Å) bonds per nm², for the two new faces together.", "The slab is bare and stoichiometric. A learned potential (PET-OMat) chose its cut and starting positions, from which r²SCAN relaxed it, with its middle held. A reconstruction may have been missed.", "The remaining notes are on the crystal's structure and ground state.", "The gap in r²SCAN is typically 20 to 30% too narrow, by our tests."], "structure": {"cell": {"a": 8.435, "b": 5.461, "c": 6.819, "beta": 90.57}, "sites": [["Na", "2a", 0, 0, 0], ["Ga", "2c", 0, 0, 0.5], ["Cr", "4i", 0.3624, 0, 0.7254], ["O", "4i", 0.2295, 0, 0.5501], ["O", "4i", 0.281, 0, 0.934], ["O", "8j", 0.026, 0.2474, 0.294]], "relaxed_in": "r²SCAN", "starting_structure": "a calculated one from the Materials Cloud three-dimensional crystals database, as copied in the data set Massive Atomic Diversity", "slab": {"atoms": 72, "thickness_A": 20.5, "surface_cell": {"a": 5.46, "b": 8.44, "gamma": 90.0}}}, "values": {"surface_energy_J_per_m2": 0.34, "ionisation_energy_eV": 6.48, "electron_affinity_eV": 3.98, "ionisation_energy_hse06_eV": 7.21, "electron_affinity_hse06_eV": 3.6, "gap_at_face_eV": 2.49, "tensile_surface_stress_averaged_over_directions_N_per_m": -0.2, "outer_atoms_move_out_from_slab_middle_A": {"Na": -0.21}}, "ground_state": {"method": "r²SCAN", "program": "dft", "energy_above_hull_meV_per_atom": 0, "magnetic_order": "none"}, "run_times": {"this_property": ["The learned potential PET-OMat, first guess at the structure, which DFT may not use (12 atoms): 10 s on 4 vCPUs (AMD EPYC).", "The learned potential PET-OMat, screening and relaxations of candidate slabs, 3 runs (at most 128 atoms): from 1.7 min (1 face) to 7.8 min (12 faces) on 16 vCPUs (AMD EPYC), summing to 12 min.", "r²SCAN relaxation in a fixed cell, 6 runs (cell with vacuum, 6 steps): from 18 s (36 atoms, 12 k-points) to 81 s (72 atoms, 8 k-points) on 16 vCPUs (Intel Xeon), summing to 3.9 min.", "r²SCAN single point, 7 runs (cell with vacuum): from 10 s (36 atoms, 12 k-points) to 49 s (72 atoms, 12 k-points) on 16 vCPUs, summing to 4.0 min.", "r²SCAN single point, 5 runs: from 19 s (12 atoms, 72 k-points) to 38 s (48 atoms, 6 k-points, cell with vacuum) on 4 vCPUs (Intel Xeon), summing to 2.3 min.", "r²SCAN single point with band energies, 3 runs (cell with vacuum): from 73 s (60 atoms, 12 k-points, bands at 29 k-points) to 2.7 min (72 atoms, 8 k-points, bands at 22 k-points) on 16 vCPUs (Intel Xeon), summing to 5.4 min.", "r²SCAN single point with band energies, 2 runs (12 atoms, bands at 1 k-point): 11 s (48 k-points) and 13 s (75 k-points) on 4 vCPUs (Intel Xeon).", "HSE06 single point with band energies (12 atoms, 75 k-points, bands at 5 k-points): 13 s on 16 vCPUs (AMD EPYC).", "HSE06 single point, 3 runs (6 k-points, cell with vacuum): from 2.2 min (36 atoms) to 2.7 min (48 atoms) on 16 vCPUs (Intel Xeon), summing to 7.3 min.", "Together these used 9.0 vCPU-hours.", "These runs were for 3 cuts of its faces together."]}}